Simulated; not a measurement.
{"film": "amorphous In–Ga–Zn oxide (In:Ga:Zn = 5:1:6)", "defect": "two H in an oxygen vacancy", "method": "Plane-wave PAW DFT in VASP 6.6.1, with the potentials In_d, Ga_d_GW, Zn, O and H, at 450 eV, in a periodic amorphous cell of about 72 metal atoms, made self-consistent at the one k-point (¼, ¼, ¼). Each run begins with a rough one in PBEsol, which in a charged cell gives a BRMIX warning, as it starts from neutral atoms. Every run is a single point at a structure that r²SCAN relaxed in our DFT code, in a cell that a learned potential had quenched. A defect's structure is a minimum from a search about one site. It needn't be the lowest there, nor its charge the stable one. The cell has one defect for about 100 O, and a uniform background cancels any charge. Its O are matched to the perfect film's by the least movement, which also names any vacant site, and a distance from the defect is from the nearest of that site and its H. r²SCAN and LAK are meta-GGAs, and HSE06 is a screened hybrid. A shift is a core electron's binding energy, as XPS sees it, less its element's mean in the perfect cell. An initial-state shift has no hole, and is that of the depth of r²SCAN's 1s level, for the metals too. A shift with the hole comes from the cost in total energy of taking an electron from one atom's O 1s, In 3d, Ga 2p or Zn 2p shell and out of the cell, while the valence electrons relax, without spin, and the atoms and the other core electrons are held. That cost less the 1s level's depth is set against its mean over eight O, or two atoms of that metal, drawn at random from the perfect cell, and the difference is added to the initial-state shift. A defect's cell is aligned with the perfect one on the levels of the half of the atoms that lie furthest from the defect. The atoms described are any hydroxyl's O, the nearest metal to any H on metal and, where electrons are trapped, the nearby metal or pair of metals whose spheres gain most s electrons in r²SCAN. Beside an H, those must also match the metals that hold the electrons in our DFT code. If that leaves no O or no metal, the most changed one is added, which is that within 4 Å whose 1s level the defect moves most, up or down. In, Ga and Zn count as bonded to O within 2.65, 2.35 and 2.5 Å, and to H within 2.45, 2.2 and 2.25, and H to O within 1.3.", "film's_making": "The film is modelled by 7 cubic, periodic and stoichiometric cells of 162 atoms, with no surface and no hydrogen of their own. A learned potential cooled each from a melt, at 10 K/ps from 1,900 to 700 K, at no pressure. 1 more of this film's cells was dropped for beginning to crystallise. r²SCAN relaxed the cells to zero pressure, though a cube keeps a shear stress of about 1 GPa, and aged them: it put a vacancy (neutral, and +2) or a proton at each O, or a hydride beside each metal atom, relaxed, undid that and relaxed again, and kept any form that was over 0.04 eV lower with no O–O or metal–metal bond. A wider search can still find lower ones. A sputtered or ALD film isn't made so, and its structure may differ.", "known_errors": "An initial-state shift can have the wrong sign beside a defect: in our first 450 or so defects, r²SCAN's hole added 0.4 to 1.0 eV at a hydroxyl, and took 0.3 to 1.0 eV from a metal with trapped electrons, 0.2 ± 0.1 from a hydride's metal and 0.1 ± 0.2 from an O beside a vacancy. Beside a charged defect that was alone, with no free carriers, the shifts would be roughly 0.2 eV higher for each positive charge and lower for each negative one, which can be 100% of them, and that isn't added. The few drawn atoms leave the zero of the shifts with a hole unsure by about 0.04 eV, or 8% of a shift of 0.5 eV. In five defects' cells, a cutoff of 600 eV or four k-points moved r²SCAN's shifts by at most 0.01 eV, or 2% of their mean size. Between gases, such shifts were within about 5% of those of PySCF with all electrons, though each metal had only two or three gases. No larger cell was tried, and no second code has repeated a film.", "lab_check": "Against hydroxyls' measured O 1s shifts in eight crystalline hydroxides and oxyhydroxides, r²SCAN's were 14% (0.16 eV) off on average, mostly too small, which passes our bar of 25%. LAK's and HSE06's were 12% off. In amorphous InGaZnO₄, ZnGa₂O₄ and ZnAl₂O₄, seven separations of O 1s from a metal's line, less the same in that metal's own oxide, were 92% (0.23 eV) off in r²SCAN, which misses that bar, though the sources themselves scatter by 0.1 to 0.3 eV. The shifts of metal–metal bonds in GaSe and InSe had the right sign and were 33% too small, but are too few for a test. No shift at a vacancy or a hydride was checked.", "series": "XPS shifts: pairs of H in oxygen vacancies in amorphous In–Ga–Zn oxide (In:Ga:Zn = 5:1:6)", "cell": {"name": "cell 1, site 137", "atoms_with_no_defect": "In30 Ga6 Zn36 O90", "side_Å": 12.66, "film's_density_g/cm³": 6.14}, "charge": "0", "hydrogen_is": "two H on metals", "metals_about_the_vacant_site_in_the_perfect_film": "InZn3", "atoms_within_4_Å_of_the_defect_or_described_below,_by_their_numbers_in_this_cell,_xyz_in_Å": "the vacant site: 0.50 1.13 -0.86; H 161: 0.00 0.00 0.00; H 162: 1.05 1.50 -1.28; Zn 70: 1.80 2.29 -0.06; Zn 67: -1.18 1.28 0.53; Zn 71: 1.64 -0.42 -0.68; In 18: 0.05 2.00 -2.75; In 28: -1.09 -1.92 0.30; O 117: -1.73 1.87 -1.51; O 140: 0.71 -2.22 -0.75; O 89: -2.43 -0.29 0.51; O 127: 2.46 0.68 0.84; O 78: 3.40 2.72 -1.35; O 97: 0.18 2.17 1.63; O 96: -0.05 -0.14 -3.19; O 121: 2.86 -0.40 -2.25; O 81: -0.08 -1.75 2.19; O 75: 0.88 3.97 -2.62; O 145: 1.85 1.78 -4.06; In 27: 1.94 -0.75 2.32; O 131: 1.61 4.14 0.43; Zn 58: 1.84 -0.20 -3.98; O 132: -2.13 -1.94 -1.63; In 9: -2.87 0.09 -1.68; In 0: 2.91 3.59 -3.37; In 5: -0.34 -2.27 -2.72; In 22: 4.50 0.93 -2.15; O 95: 3.02 -2.01 0.91; Ga 35: 1.17 5.24 -0.99; O 112: -2.36 2.97 0.84; In 19: -0.61 4.12 1.36; Ga 33: -1.53 -1.36 3.33; O 100: -0.75 5.00 -0.75; Zn 60: -2.49 3.73 -1.11; O 87: -1.26 2.21 -4.45", "atoms": [{"line": "O 1s of atom 117", "is": "the most changed O within 4 Å", "neighbours_(and_how_many_O_each_metal_has)": "Zn at 2.05 Å (5 O), In at 2.12 Å (5 O), In at 2.17 Å (5 O), Zn at 2.19 Å (4 O)", "from_the_defect_Å": 2.44, "in_the_perfect_film": "Zn at 1.98 Å (5 O), In at 2.08 Å (5 O), In at 2.18 Å (6 O), Zn at 2.38 Å (5 O)", "moved_from_there_Å": 0.33, "initial-state_shift_in_r²SCAN_eV": 0.09, "of_which_the_change_from_the_perfect_film_eV": 0.45, "shift_with_the_hole_eV": {"r²SCAN": -0.08, "LAK": -0.06, "HSE06": -0.07}}, {"line": "Zn 2p of atom 67", "is": "the nearest metal to an H on metal", "neighbours": "O at 1.97, 2.00, 2.09 and 2.19 Å; H at 1.82 Å; nearest metal In at 3.02 Å", "from_the_defect_Å": 1.82, "in_the_perfect_film": "O at 1.98, 2.00, 2.03, 2.06 and 2.38 Å; nearest metal In at 2.96 Å", "moved_from_there_Å": 0.19, "initial-state_shift_in_r²SCAN_eV": 0.09, "of_which_the_change_from_the_perfect_film_eV": 0.39, "shift_with_the_hole_eV": {"r²SCAN": -0.14, "LAK": -0.13, "HSE06": -0.16}}, {"line": "Zn 2p of atom 70", "is": "the nearest metal to an H on metal", "neighbours": "O at 1.92, 1.97, 2.10 and 2.35 Å; H at 1.64 Å; nearest metal Zn at 2.78 Å", "from_the_defect_Å": 1.64, "in_the_perfect_film": "O at 1.94, 1.94, 1.98, 2.12 and 2.33 Å; nearest metal Zn at 2.75 Å", "moved_from_there_Å": 0.12, "initial-state_shift_in_r²SCAN_eV": 0.29, "of_which_the_change_from_the_perfect_film_eV": 0.64, "shift_with_the_hole_eV": {"r²SCAN": -0.03, "LAK": -0.04, "HSE06": -0.04}}], "other_atoms_within_4_Å": {"columns": "the atom (and its neighbours), its distance from the defect in Å, its initial-state shift in r²SCAN, and the change in that from the perfect film, in eV", "rows": ["Zn 71 (3 O and 2 H, was 4 O) 1.83 0.57 0.58", "In 18 (5 O and 1 H, was 6 O) 1.85 -0.12 0.28", "In 28 (5 O and 1 H, was 5 O) 2.23 0.21 -0.13", "O 140 (In3Zn) 2.44 0.10 -0.31", "O 89 (In3Zn) 2.50 -0.07 -0.21", "O 127 (InZn3) 2.64 0.07 0.13", "O 78 (In2Zn2) 2.66 -0.17 -0.01", "O 97 (InZn3) 2.72 -0.39 0.28", "O 96 (In3Zn) 2.72 0.09 0.09", "O 121 (InZn3) 2.80 0.38 0.06", "O 81 (In3Ga) 2.81 0.60 -0.02", "O 75 (In2GaZn) 2.82 0.14 -0.04", "O 145 (In2Zn2) 2.91 -0.20 0.06", "In 27 (5 O) 3.11 0.30 0.09", "O 131 (InGaZn2) 3.20 0.15 -0.04", "Zn 58 (4 O) 3.29 0.06 0.06", "O 132 (In4) 3.31 0.08 -0.04", "In 9 (5 O) 3.33 0.09 0.10", "In 0 (6 O) 3.50 0.14 0.02", "In 5 (6 O) 3.56 -0.49 -0.01", "In 22 (5 O) 3.61 0.37 0.08", "O 95 (In3Zn) 3.74 -0.15 -0.01", "Ga 35 (5 O) 3.75 0.01 -0.03", "O 112 (In2Zn2) 3.80 -0.26 0.01", "In 19 (7 O) 3.89 0.05 0.03", "Ga 33 (4 O) 3.91 0.14 -0.04", "O 100 (In2GaZn) 3.97 0.11 0.03", "Zn 60 (5 O) 3.97 -0.01 0.18", "O 87 (In2Ga) 3.99 0.06 0.11"]}, "initial-state_shifts_in_r²SCAN_of_the_cell's_89_O": {"mean_change_from_the_perfect_film_of_the_17_within_4_Å_eV": 0.03, "greatest_eV": {"here": 1.03, "at_the_same_sites_in_the_perfect_film": 1.07}, "number_over_+0.8_eV": {"here": 2, "at_the_same_sites_in_the_perfect_film": 1}}, "mean_seconds_for_one_hole_on_16_vCPUs,_with_the_last_two_starting_from_r²SCAN's_orbitals": {"the start in PBEsol": 240, "r²SCAN": 355, "LAK": 455, "HSE06": 2356}, "run_times": ["r²SCAN ground state, with core levels and field gradients, in VASP, 2 runs (162 to 163 atoms): 630 to 756 s each on 16 vCPUs (AMD EPYC, Intel Xeon).", "single points with a core hole in r²SCAN, then LAK, then HSE06, in VASP, 3 runs (163 atoms): 2,723 to 4,148 s each on 16 vCPUs (AMD EPYC, Intel Xeon).", "LAK ground state, with core levels and field gradients, in VASP (163 atoms): 785 s on 16 vCPUs (AMD EPYC).", "HSE06 ground state, with core levels and field gradients, in VASP (163 atoms): 3,286 s on 16 vCPUs (AMD EPYC)."]}